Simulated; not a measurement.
{"formula": "CaPd2Ga2", "space_group": "P4/nmm", "property": "relaxed structure and formation energy", "method": {"name": "r²SCAN", "program": "dft", "known_error": "On alloys and other crystals with few anions or none in our tests, it missed measured formation enthalpies by 0.05 eV per atom and volumes by 1.5% on average. Its competing phases and elements may have used any of our builds. Put on one zero, their energies agreed within 0.13 meV per atom in nine of ten, but about one magnetic run in fifty ended in another state."}, "notes": ["A learned potential took the relaxation's first steps, and DFT finished it. No distortion of lower symmetry was looked for, except any that an order of spins or orbitals brings, so the crystal may be unstable against one.", "The hull is built from a list of measured and predicted phases of these elements, in the same method. Most of those were relaxed by a learned potential and then loosely by DFT, which in a few left the potential's cell as it was.", "In our tests the cohesive energies of 22 transition metals missed by 0.4 eV per atom on average, and a compound carries its elements' errors in proportion.", "The states at the Fermi level are averaged over about 0.1 eV.", "A label such as Pd1 counts that element's sites, in the structure's order.", "The formation energy is relative to fcc Ca, fcc Pd (ferromagnetic in r²SCAN, unlike the real metal; the moments lower that metal by about 10 meV per Pd atom) and α-Ga.", "Our list of phases has no other structure of this formula, so none was compared."], "structure": {"origin_choice": 2, "cell": {"a": 4.156, "c": 10.802}, "sites": [["Ca", "2c", 0.25, 0.25, 0.2533], ["Pd", "2a", 0.75, 0.25, 0], ["Pd", "2c", 0.25, 0.25, 0.6373], ["Ga", "2b", 0.75, 0.25, 0.5], ["Ga", "2c", 0.25, 0.25, 0.8688]], "relaxed_in": "r²SCAN", "before_relaxation": {"source": "a calculated one from the Alexandria database", "space_group": "P4/nmm", "origin_choice": 2, "cell": {"a": 4.321, "c": 10.369}, "sites": [["Ca", "2c", 0.25, 0.25, 0.2476], ["Pd", "2a", 0.75, 0.25, 0], ["Pd", "2c", 0.25, 0.25, 0.6336], ["Ga", "2b", 0.75, 0.25, 0.5], ["Ga", "2c", 0.25, 0.25, 0.8733]]}}, "values": {"formation_energy_eV_per_atom": -0.762, "energy_above_hull_meV_per_atom": 12, "cohesive_energy_eV_per_atom": 3.95, "band_gap_eV": 0.0, "states_at_fermi_level_per_eV_per_atom": 0.52, "unenhanced_sommerfeld_coefficient_mJ_per_K2_per_mol_of_atoms": 1.22, "density_g_per_cm3": 6.98, "volume_Å3_per_atom": 18.66, "magnetic_order": "none", "dimensions_of_bonding": 3, "is_polar": false, "nearest_neighbours_Å": {"Pd–Ga": 2.5, "Ca–Pd": 3.17}, "neighbours": {"Ca": "8 Pd (4 at 3.17 and 4 at 3.44 Å) and 8 Ga (4 at 3.22 and 4 at 3.38 Å)", "Pd1": "4 Ga at 2.52 Å, 4 Pd at 2.94 Å and 4 Ca at 3.44 Å [distorted cuboctahedron]", "Pd2": "5 Ga (1 at 2.50 and 4 at 2.55 Å) and 4 Ca at 3.17 Å", "Ga1": "4 Pd at 2.55 Å, 4 Ga at 2.94 Å and 4 Ca at 3.38 Å [distorted cuboctahedron]", "Ga2": "5 Pd (1 at 2.50 and 4 at 2.52 Å) and 4 Ca at 3.22 Å"}, "lowest_mixture_of_other_formulas": [{"formula": "CaPd3Ga2", "space_group": "Imma", "share_of_atoms": 0.8, "formation_energy_eV_per_atom": -0.818, "structure_is_from": "our own calculations"}, {"formula": "CaGa2", "space_group": "P6_3/mmc", "share_of_atoms": 0.2, "formation_energy_eV_per_atom": -0.601, "structure_is_from": "the Materials Project"}], "energy_above_that_mixture_meV_per_atom": 12}, "notes_on_the_results": {"notes": ["No lower state came from starting with parallel spins."]}, "run_times": {"relaxation_and_ground_state": ["The learned potential PET-MAD, first guess at the structure, which DFT may not use (10 atoms): 10 s on 4 vCPUs (AMD EPYC).", "r²SCAN single point, 5 runs (10 atoms): from 9 s (196 k-points, light settings) to 16 s (196 k-points, spin-polarised, light settings) on 4 vCPUs (AMD EPYC), summing to 70 s.", "r²SCAN relaxation, 2 runs (10 atoms, 196 k-points): 11 s (2 steps) and 35 s (11 steps) on 4 vCPUs (AMD EPYC).", "r²SCAN single point with band energies (10 atoms, 256 k-points, bands at 126 k-points): 10 s on 16 vCPUs (AMD EPYC).", "Together these used 11 vCPU-minutes."]}}